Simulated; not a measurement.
{"formula": "TiSi2", "space_group": "Fddd", "property": "the elastic constants, and the bulk, shear and Young's moduli", "method": {"name": "small strains, starting from the crystal as relaxed in r²SCAN+D4", "program": "our DFT code", "run_in": "r²SCAN+D4", "as_run": ["Our DFT code strained the relaxed crystal, in r²SCAN+D4."], "in_general": "The cell is strained slightly along each independent direction, its atoms are relaxed, and the elastic constants are read from the stresses, in the ground state's own method and magnetic order. The moduli are Hill's means for a dense polycrystal at 0 K. They say how a perfect crystal gives at first, and nothing of when it yields or breaks. Our DFT code, VASP or ABINIT gives the forces and stresses, and our own scripts fit the constants to them. Outside our DFT code they also relax the atoms, and they correct VASP's stress for its cutoff."}, "notes": ["Our DFT code strained the relaxed crystal, in r²SCAN+D4."], "values": {"bulk_modulus_in_GPa": 154, "shear_modulus_in_GPa": 125, "Young's_modulus_in_GPa": 296}, "structure": {"origin_choice": 2, "cell": {"a": 4.76, "b": 8.195, "c": 8.501}, "sites": [["Ti", "8a", 0.125, 0.125, 0.125], ["Si", "16f", 0.125, 0.4623, 0.125]], "relaxed_in": "r²SCAN+D4", "starting_structure": "a measured one from the Crystallography Open Database"}, "notes_on_the_results": {"notes": ["Elastic constants in GPa (atoms relaxed under strains of about 2%, x along a and y in the plane of a and b): C₁₁ = 349, C₁₂ = 23.1, C₁₃ = 88.0, C₂₂ = 340, C₂₃ = 24.7, C₃₃ = 440, C₄₄ = 79.9, C₅₅ = 115, C₆₆ = 126.", "A polycrystal, by Hill's mean: bulk modulus 154 GPa, shear modulus 125 GPa, Young's modulus 296 GPa, Poisson's ratio 0.18.", "A scan of these strained cells with the program dftd4 found no sharp step in D4."]}, "run_times": {"this_calculation": ["Our DFT code, r²SCAN+D4 relaxation in a fixed cell for the elastic constants, 7 runs (6 atoms, 14×14×14 k-mesh): from 19 s (4 steps) to 79 s (5 steps) on 16 vCPUs, summing to 5.5 min.", "dftd4, D4 dispersion coefficients under strain (6 atoms): 1 s on 4 vCPUs (Intel Xeon).", "Together these used 88 vCPU-minutes."]}}